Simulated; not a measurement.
{"formula": "Bi3Se2S2", "space_group": "C2/m", "property": "Bader charges", "method": {"name": "r²SCAN+rVV10, with Bader's analysis of the density", "program": "our DFT code", "known_error": "In our tests on over 100 crystals, our DFT code's and VASP's mean charges of an element differed by 0.01 e in the median, and by about 0.3 e at most, in perchlorates, where our DFT code's match a calculation with all the electrons."}, "notes": ["Sites are numbered by element in the order of the structure's list, and are given only where an element's atoms differ by 0.05 e or more.", "A Bader charge is not an oxidation state: in a salt it's usually smaller, and in an alloy it also counts how the atoms share the space.", "Our own script averages the atoms' charges, and gives any maximum of the density on a bond between two like atoms of a non-metal or metalloid to those atoms.", "Electrons between the atoms, as in an electride, count as an atom's unless the density has a maximum there.", "The values leave out spin–orbit coupling."], "values": {"mean_charges_e": {"Bi": 1.14, "Se": -0.81, "S": -0.89}, "charges_of_unlike_sites_e": {"Bi1": 1.09, "Bi2": 1.16}, "mean_basin_volumes_Å3": {"Bi": 24.8, "Se": 33.4, "S": 31.4}}, "structure": {"cell": {"a": 15.327, "b": 4.404, "c": 6.86, "beta": 117.63}, "sites": [["Bi", "2a", 0, 0, 0], ["Bi", "4i", 0.2707, 0, 0.2858], ["Se", "4i", 0.3721, 0, 0.0118], ["S", "4i", 0.1331, 0, 0.4567]], "relaxed_in": "r²SCAN+rVV10", "starting_structure": "a calculated one from the Alexandria database"}, "ground_state": {"method": "r²SCAN+rVV10", "program": "our DFT code", "energy_above_hull_meV_per_atom": 134, "magnetic_order": "none"}, "run_times": {"this_property": ["Our DFT code, r²SCAN+rVV10 single point with Bader charges (7 atoms, 432 k-points): 13 s on 16 vCPUs (AMD EPYC)."]}}